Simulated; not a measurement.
{"formula": "MgB2O(OH)6", "space_group": "P4_2/n", "property": "relaxed structure and formation energy", "method": {"name": "r²SCAN", "program": "dft", "known_error": "On oxides and halides in our tests, it missed measured formation enthalpies by 0.07 eV per atom and volumes by 1% on average. Its competing phases and elements may have used any of our builds. Put on one zero, their energies agreed within 0.13 meV per atom in nine of ten, but about one magnetic run in fifty ended in another state."}, "notes": ["The hull is built from a list of measured and predicted phases of these elements, in the same method. Most of those were relaxed by a learned potential and then loosely by DFT, which in a few left the potential's cell as it was.", "The formation energy leaves out zero-point energy, which matters with so much hydrogen.", "A label such as H1 counts that element's sites, in the structure's order.", "The formation energy is relative to hcp Mg, H₂ molecules, α-rhombohedral B and O₂ molecules.", "Our list of phases has no other structure of this formula, so none was compared.", "The gap in r²SCAN is typically 20 to 30% too narrow, by our tests."], "structure": {"origin_choice": 2, "cell": {"a": 7.59, "c": 8.16}, "sites": [["Mg", "4c", 0, 0, 0], ["H", "8g", 0.0569, 0.1209, 0.295], ["H", "8g", 0.1131, 0.1521, 0.5607], ["H", "8g", 0.115, 0.7132, 0.098], ["B", "8g", 0.1302, 0.6372, 0.8568], ["O", "4e", 0.75, 0.25, 0.2325], ["O", "8g", 0.0125, 0.4093, 0.2587], ["O", "8g", 0.0149, 0.2315, 0.5822], ["O", "8g", 0.0444, 0.7311, 0.9982]], "relaxed_in": "r²SCAN", "before_relaxation": {"source": "a measured one from the Crystallography Open Database", "space_group": "P4_2", "cell": {"a": 7.614, "c": 8.19}, "sites": [["Mg", "4d", 0.2483, 0.2509, 0], ["H", "4d", 0.03, 0.15, 0.582], ["H", "4d", 0.107, 0.636, 0.923], ["H", "4d", 0.138, 0.401, 0.571], ["H", "4d", 0.145, 0.692, 0.204], ["H", "4d", 0.188, 0.367, 0.292], ["H", "4d", 0.36, 0.528, 0.902], ["B", "4d", 0.108, 0.1183, 0.359], ["B", "4d", 0.3797, 0.6167, 0.145], ["O", "2a", 0, 0, 0.262], ["O", "2b", 0.5, 0.5, 0.227], ["O", "4d", 0.0166, 0.7316, 0.911], ["O", "4d", 0.0192, 0.1992, 0.495], ["O", "4d", 0.1594, 0.2635, 0.239], ["O", "4d", 0.2398, 0.4812, 0.575], ["O", "4d", 0.2423, 0.6644, 0.256], ["O", "4d", 0.2881, 0.5182, 0.002]]}}, "values": {"formation_energy_eV_per_atom": -1.815, "energy_above_hull_meV_per_atom": 0, "cohesive_energy_eV_per_atom": 4.81, "band_gap_eV": 6.34, "gap_is_direct": false, "least_direct_gap_eV": 6.41, "density_g_per_cm3": 2.32, "volume_Å3_per_atom": 7.35, "magnetic_order": "none", "dimensions_of_bonding": 3, "is_polar": false, "nearest_neighbours_Å": {"H–O": 0.97, "B–O": 1.45, "Mg–O": 2.07}, "neighbours": {"Mg": "6 O (2 at 2.07, 2 at 2.09 and 2 at 2.15 Å) [MgO₆ octahedron, angles 84 to 96°]", "H1": "1 O at 0.97 Å, facing 1 O at 2.23 Å (O–H···O 144°)", "H2": "1 O at 0.97 Å, facing 1 O at 1.81 Å (O–H···O 160°)", "H3": "1 O at 0.98 Å, facing 1 O at 1.74 Å (O–H···O 163°)", "B": "4 O at 1.45 to 1.50 Å", "O1": "2 B at 1.45 Å (119° apart)", "O2, O3 and O4": "1 H at 0.97 to 0.98 Å, 1 B at 1.47 to 1.50 Å and 1 Mg at 2.07 to 2.15 Å"}, "lowest_mixture_of_other_formulas": [{"formula": "MgB4O5(OH)4·7H2O", "space_group": "P-1", "share_of_atoms": 0.609, "formation_energy_eV_per_atom": -1.565, "structure_is_from": "the Materials Project"}, {"formula": "Mg2[B2O4(OH)](OH)", "space_group": "P2_1/c", "share_of_atoms": 0.281, "formation_energy_eV_per_atom": -2.427, "structure_is_from": "the Materials Project"}, {"formula": "H3BO3", "space_group": "P3_2", "share_of_atoms": 0.109, "formation_energy_eV_per_atom": -1.61, "structure_is_from": "the Materials Project"}], "energy_above_that_mixture_meV_per_atom": -3}, "measured": ["Measured at an unlisted temperature, in space group P4_2: a = 7.614 Å and c = 8.190 Å (Soviet Physics Crystallography 28, 475, 1983; COD 9011880). The relaxed volume is 1.0% smaller. The relaxed crystal is more symmetric than the measured one: its atoms are displaced by up to 0.16 Å.", "Measured on MgB2O4(H2O)3 (pinnoite, P42): density 2.292 g/cm³ (calculated from X-ray cell).", "Measured on MgB2O4(H2O)3 (pinnoite, P42): density 2.29 g/cm³.", "Measured on MgB2O(OH)6 (pinnoite, P42): density 2.3 g/cm³.", "Measured on MgB2H6O7 (P42): volume 7.42 Å³/atom (diffraction)."], "notes_on_the_results": {"notes": ["DFT reaches this structure both by itself and after a learned potential has taken the relaxation's first steps. No distortion of lower symmetry was looked for, except any that an order of spins or orbitals brings, so the crystal may be unstable against one.", "The crystal's relaxation began in space group P4_2 with 64 atoms in the primitive cell, and ended within 0.03 Å of the higher symmetry of space group P4_2/n.", "Through its 6 O, Mg shares corners with 6 B. Through its 4 O, B shares corners with 3 Mg and 1 B (B–O–B 119°).", "The relaxed crystal is itself among the listed phases, one from the Materials Project, and the Materials Project or the COD lists a sample in its space group.", "No moments survive from a start with parallel spins.", "The band gap is indirect, from A to Γ. The least direct gap lies at Γ."]}, "run_times": {"relaxation_and_ground_state": ["The learned potential PET-MAD, first guess at the structure, which DFT may not use (64 atoms): 23 s on 4 vCPUs (AMD EPYC).", "r²SCAN single point, 2 runs (64 atoms, 3×3×3 k-mesh, spin-polarised): 16 to 19 s each on 16 vCPUs (AMD EPYC).", "r²SCAN relaxation, 2 runs (64 atoms, 3×3×3 k-mesh): 15 s (6 steps) and 22 s (9 steps) on 16 vCPUs (AMD EPYC).", "r²SCAN single point (64 atoms, 96 k-points): 13 s on 16 vCPUs (AMD EPYC).", "r²SCAN single point with band energies, 2 runs (64 atoms, 3×3×3 k-mesh): 11 s (bands at 12 k-points) and 18 s (bands at 37 k-points) on 16 vCPUs (AMD EPYC).", "Together these used 32 vCPU-minutes."]}}